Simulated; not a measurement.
{"formula": "Mn2VGa", "space_group": "P4/mmm", "property": "magnetic ground state among collinear orders", "method": {"name": "r²SCAN", "program": "dft", "known_error": "On metals of V to Ni other than oxides and halides in our tests, it told rightly whether a magnet has a net moment or is an antiferromagnet in 82 of 96, made strong magnets' net moments 14% too large on average, and gave moments to 13 of 22 that have no magnetic order. Its competing phases and elements may have used any of our builds. Put on one zero, their energies agreed within 0.13 meV per atom in nine of ten, but about one magnetic run in fifty ended in another state."}, "notes": ["The moments are spins alone, and a site's is that within a sphere whose radius is about 0.4 of its atom's shortest bond.", "The polarisation is averaged over about 0.1 eV.", "Moments that are too large can reverse the polarisation's sign, as they do in iron.", "In our tests r²SCAN made most magnetic metals' net moments too large, a few by over half. A weak moment can be several times too large, and even a large one may not be real.", "r²SCAN's large moments on Mn made several metals' volumes over 5% too large in our tests."], "caution": "Some of these results are doubtful; see the notes after them.", "values": {"magnetic_order": "ferrimagnetic", "kind_of_order_is_decided_in_this_method": true, "net_moment_μB_per_formula_unit": 4.02, "magnetisation_T": 0.84, "site_moments_μB": {"Mn": 3.3, "V": -2.12, "Ga": -0.07}, "spin_polarisation_at_fermi_level_percent": 66, "list_of_orders": [{"order": "the ground state's order (spins opposed in all of the Mn–V pairs at 2.62 Å, none of the Mn–Mn pairs at 2.99 Å and none at 3.10 Å)", "energy_meV_per_magnetic_atom": 0}, {"order": "spins opposed in 3/4 of the Mn–V pairs at 2.62 Å, half of the Mn–Mn pairs at 2.99 Å and none at 3.10 Å (1.6 μB on V)", "energy_meV_per_magnetic_atom": 234}, {"order": "spins opposed in half of the Mn–V pairs at 2.62 Å, none of the Mn–Mn pairs at 2.99 Å and all at 3.10 Å (0.3 μB on V)", "energy_meV_per_magnetic_atom": 269}]}, "measured": ["Measured on Mn2VGa (Fm-3m): ordered moment -1.28 μB (for Mn, 295 K, neutron diffraction at room temperature).", "Measured on Mn2VGa (Fm-3m): ordered moment 0.71 μB (for V, 295 K, neutron diffraction at room temperature).", "Measured on Mn2VGa (Fm-3m): ordered moment 1.28 μB (for Mn, with roughly 8% anti-site disorder, at 6 K, by neutron diffraction).", "Measured on Mn2VGa (Fm-3m): saturation moment per atom 0.47 μB (polycrystal, 5 K, magnetometry).", "Measured on Mn2VGa (Fm-3m): saturation moment per atom 0.45 μB (polycrystal, 5 K, SQUID VSM magnetisation).", "Measured on Mn2VGa (L21, Fm-3m): saturation moment per atom 0.47 μB (at 4.2 or 5 K)."], "structure": {"cell": {"a": 4.232, "c": 3.094}, "sites": [["Mn", "2e", 0, 0.5, 0.5], ["V", "1a", 0, 0, 0], ["Ga", "1c", 0.5, 0.5, 0]], "relaxed_in": "r²SCAN", "starting_structure": "a calculated one from the Open Quantum Materials Database"}, "ground_state": {"method": "r²SCAN", "program": "dft", "energy_above_hull_meV_per_atom": 21}, "notes_on_the_results": {"notes": ["By their coarse meshes of k-points, the list's energies can be several meV off.", "The crystal lies 21 meV per atom above another structure of this formula, one from the Materials Project in space group Fm-3m.", "Spins are opposed in all of the Mn–V pairs at 2.62 Å and in none of the Mn–Mn pairs at 2.99 Å.", "This is the lowest state found from eight collinear starts. The list's distances and energies, per Mn or V atom, are from rougher runs with fewer k-points, on the structure relaxed from parallel spins. Some spins of a parallel start turned over by themselves, so there is no relaxed parallel state to compare with. The list leaves out further states, from +330 up."]}}